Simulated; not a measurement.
{"formula": "Ra2CdNpO6", "space_group": "Fm-3m", "property": "relaxed structure and formation energy", "method": {"name": "r²SCAN+U (U = 1 eV on Np)", "program": "dft", "known_error": "On 18 oxides and halides of Np and Pu in our tests, each left out of the fit of its elements' energies, it missed measured formation enthalpies by 0.04 eV per atom on average, but, partly against estimated enthalpies, it put some halides 0.05 to 0.27 too low."}, "notes": ["DFT took every step of the relaxation. No distortion of lower symmetry was looked for, except any that an order of spins or orbitals brings, so the crystal may be unstable against one.", "The values with spin–orbit coupling rest on a further run, with no atom moved and the spins started along c. All the others leave it out.", "The hull is built from a list of measured and predicted phases of these elements, in the same method. Most of those were relaxed by a learned potential and then loosely by DFT, which in a few left the potential's cell as it was.", "The energies of the metals with a U, and of O₂, F₂ and Cl₂, each have a shift that is fitted to measured formation enthalpies.", "The formation energy is relative to bcc Ra, hcp Cd, Np's fitted energy and O₂'s fitted energy.", "Our list of phases has no other structure of this formula, so none was compared.", "Nearly all the compounds of Ra from which the hull is built are copies of like elements' compounds, so a missing competing phase is likelier than usual.", "The moments on neptunium are the spins alone, without the orbital moment, which opposes the spin and is usually as large or larger. The real moments on neptunium, and their order, may be quite different, or they may vanish.", "Radium and neptunium have no stable isotopes, so this crystal is radioactive.", "Its gap is called direct or indirect in the zone of the magnetic cell, which is twice as large as the crystal's primitive cell and folds its bands.", "The formation energy isn't corrected for spin–orbit coupling.", "In our tests on NpO₂ and PuO₂, the gap in r²SCAN+U was 0.9 to 1.4 eV too narrow (against the measured gaps in McCleskey et al., J. Appl. Phys. 113, 013515, 2013).", "With spin–orbit coupling a gap in r²SCAN+U is usually too narrow, so it needn't be nearer the real one than the gap without.", "r²SCAN+U can choose the wrong magnetic order, or give one to a crystal that really has none."], "caution": "Some of these results are doubtful; see the notes after them.", "values": {"formation_energy_eV_per_atom": -2.824, "energy_above_hull_meV_per_atom": 0, "band_gap_eV": 2.57, "gap_is_direct": true, "least_direct_gap_eV": 2.57, "density_g_per_cm3": 9.06, "volume_Å3_per_atom": 16.44, "magnetic_order": "antiferromagnetic", "kind_of_order_is_decided_in_this_method": true, "net_moment_μB_per_formula_unit": 0.0, "band_gap_with_spin_orbit_eV": 2.23, "dimensions_of_bonding": 3, "is_polar": false, "nearest_neighbours_Å": {"Np–O": 2.06, "Cd–O": 2.28, "Ra–O": 3.08}, "neighbours": {"Ra": "12 O at 3.08 Å [RaO₁₂ cuboctahedron]", "Cd": "6 O at 2.28 Å [CdO₆ octahedron]", "Np": "6 O at 2.06 Å [NpO₆ octahedron]", "O": "1 Np at 2.06 Å, 1 Cd at 2.28 Å and 4 Ra at 3.08 Å"}, "shortest_distances_of_other_pairs_Å": {"Ra–Cd": 3.77, "Ra–Np": 3.77}, "lowest_mixture_of_other_formulas": [{"formula": "Ra2NpO5", "space_group": "C2/c", "share_of_atoms": 0.8, "formation_energy_eV_per_atom": -3.126, "structure_is_by_analogy": true}, {"formula": "CdO", "space_group": "Fm-3m", "share_of_atoms": 0.2, "formation_energy_eV_per_atom": -1.331, "structure_is_from": "the Materials Project"}], "energy_above_that_mixture_meV_per_atom": -57}, "structure": {"cell": {"a": 8.697}, "sites": [["Ra", "8c", 0.25, 0.25, 0.25], ["Cd", "4a", 0, 0, 0], ["Np", "4b", 0.5, 0.5, 0.5], ["O", "24e", 0.2626, 0, 0]], "relaxed_in": "r²SCAN+U (U = 1 eV on Np)", "before_relaxation": {"source": "a guess, made by putting other elements into another crystal's structure, with its cell estimated from like compounds, by learned potentials and a fit to DFT's volumes", "space_group": "Fm-3m", "cell": {"a": 8.726}, "sites": [["Ra", "8c", 0.25, 0.25, 0.25], ["Cd", "4a", 0, 0, 0], ["Np", "4b", 0.5, 0.5, 0.5], ["O", "24e", 0.2621, 0, 0]]}}, "notes_on_the_results": {"notes": ["Through its 12 O, Ra shares faces with 6 Ra, 4 Cd and 4 Np, and corners with 12 Ra. Through its 6 O, Cd shares faces with 8 Ra, and corners with 6 Np. Through its 6 O, Np shares faces with 8 Ra, and corners with 6 Cd.", "The relaxed crystal is itself among the listed phases, one built by analogy with a form of Ba₂CdUO₆.", "Occupations of the f shells' natural orbitals, out of 1 for each spin, with U = 1 eV on Np: Np, majority 1.00, 0.37 × 3, 0.14 × 3 and minority 0.26 × 3, 0.13 × 3, 0.00. These 5f orbitals are found without spin–orbit coupling, which would mix them, so the real states are combinations of them.", "The electrons with a U may settle in several states, and this is the lowest that a search found in this cell."]}, "run_times": {"relaxation_and_ground_state": ["r²SCAN+U single point, 10 runs: from 7 s (10 atoms, 4×4×4 k-mesh, light settings) to 35 s (20 atoms, 32 k-points, spin-polarised, light settings) on 4 vCPUs (Intel Xeon), summing to 3.4 min.", "r²SCAN+U single point (20 atoms, 108 k-points, spin-polarised): 13 s on 16 vCPUs (Intel Xeon).", "r²SCAN+U search for the lowest filling of the orbitals, 2 runs (spin-polarised, light settings): 17 s (20 atoms, 8 k-points) and 44 s (10 atoms, 16 k-points) on 4 vCPUs (Intel Xeon).", "r²SCAN+U relaxation (10 atoms, 4×4×4 k-mesh, spin-polarised, 4 steps): 33 s on 4 vCPUs (Intel Xeon).", "r²SCAN+U single point with band energies, 3 runs (20 atoms, 108 k-points, spin-polarised): from 20 s (bands at 7 k-points) to 40 s (bands at 42 k-points) on 16 vCPUs (Intel Xeon), summing to 82 s.", "r²SCAN+U single point with band energies (20 atoms, 36 k-points, bands at 10 k-points, spin-polarised): 58 s on 4 vCPUs (Intel Xeon).", "r²SCAN+U+SOC single point with band energies, 2 runs (20 atoms, 36 k-points): 1.9 min (bands at 10 k-points) and 12 min (with a search for the band edges over many further k-points) on 16 vCPUs (Intel Xeon).", "Together these used 4.6 vCPU-hours."]}}